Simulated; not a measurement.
{"subject": "a clean grain boundary", "material": "Mo (bcc)", "boundary": "Σ3 (112)[1-10] symmetric tilt boundary", "method": "Plane-wave PAW DFT in our DFT code, at 0 K, without vibrations or spin–orbit coupling. The cell is a periodic bicrystal of 20 atoms, with two equivalent boundaries about 13 Å apart. r²SCAN relaxed its atoms (to 0.01 eV/Å, from a shaken start in place of the program's test for saddles) and its third vector, with the other two held at r²SCAN's bulk lattice. The boundary's energy is the bicrystal's excess over the perfect crystal, on the same k-points in the plane. The work of separation is the energy to part one boundary into two faces in the same repeat, so it has no plastic work and no larger reconstruction. The faces are as the cut leaves them, and may keep part of the boundary. r²SCAN relaxed the faces on a coarser mesh, and their energy is on the bicrystal's. The values in PBEsol and RPBE are single points on r²SCAN's structures, scaled evenly to each method's own bulk volume. The bicrystal's mesh has 280 k-points, a Gaussian smearing of 0.15 eV is extrapolated to none, and the smooth cutoff's middle is 450 eV in r²SCAN, 450 eV in PBEsol and 450 eV in RPBE. The search for lower electronic states was on for these energies.", "search": "Potentials only proposed the structures. 3,682 trials, many with annealing, varied the grains' slide and the boundary's number of atoms, in repeats of up to 8 coincidence cells. Most ran on the learned potential NEP89, and the learned potential PET-MAD ranked the best. The first two searches, which were independent, ended on the same energy. r²SCAN relaxed 3 candidates, and this is the lowest that ended soundly, or the simplest within 0.003 J/m² plus 0.7% of it. The cut is the weakest that the potential found among 8 flat and wavy ones.", "lab_check": "This sort missed its lab check, of clean boundaries in metals. The median of three of our higher-energy boundaries stood for a polycrystal. The energies were measured hot, and ours are at 0 K. Works of separation are unchecked.", "our_tests": "These are of samples from all our crystals. Of 62 boundaries searched again, about three times as long and from other seeds, 4 fell by 3 to 5% in energy and no other by over 1%. In 30, grains 1.7 times as thick changed the energy by 1.3% on average (at most 6.5%), and the excess volume by 0.03 Å (10% of its mean). Relaxing 13 again, with no symmetry and the program's own tolerances and test for saddles, left 12 within 0.5%, while one grain of the other transformed. On six, VASP's r²SCAN was within 3% of our DFT code's in the work of separation, and in the energy within 4%, or 0.003 J/m² for a twin of 0.02.", "geometry": {"relation": "The upper grain is the lower one turned by 180° about the boundary's normal.", "disorientation_deg": 60.0, "lower_grain's_directions": {"x": "[1-10]", "y": "[11-1]"}, "r²SCAN_lattice_constants_A": [3.151, 3.151, 3.151], "in_series": ["symmetric tilt about [1-10], at 70.5° (the tilt angle, which is 0° on (001))", "symmetric tilt about [-111], at 60.0° (the tilt angle, which is 0° on (110))", "the misorientation of the (111) twin, on other planes through [1-10], at 90.0° (the plane's inclination to (111))"]}, "boundary_energy_J_m2": {"r²SCAN": 0.627, "PBEsol": 0.575, "RPBE": 0.539}, "work_of_separation_J_m2": {"r²SCAN": 5.64, "PBEsol": 5.94, "RPBE": 4.92}, "agreement": "The methods agree on the sign of the boundary's energy, and span 14% of r²SCAN's value. The methods agree on the sign of the work of separation, and span 18% of r²SCAN's value.", "r²SCAN_form": {"about": "A bond joins atoms within 3.8 Å. An atom is disturbed if its nearest shells, of twelve or more atoms, lie, as a root mean square, over a tenth of the shortest bond from their places in either grain. A hole's radius is the distance from its middle to the nearest nucleus. Counts are for one boundary.", "excess_volume_A3_per_A2": 0.07, "repeat_in_coincidence_cells": 1, "repeat's_area_A2": 12.2, "the_boundary's_plane_is": "a mirror", "disturbed_atoms_per_nm2": 24.7, "net_bonds_missing_per_nm2": 8.2, "bonds_cut_in_separation_per_nm2": 57.6, "shortest_distances_A": {"bicrystal": {"Mo–Mo": 2.69}, "bulk": {"Mo–Mo": 2.73}}, "roomiest_hole's_radius_A": {"bicrystal": 1.95, "bulk": 1.76}}, "r²SCAN_sites": {"about": "The 2 most disturbed of the boundary's unlike sites, and then the bulk's.", "columns": ["element", "height_over_the_boundary_A", "in_each_repeat", "bonds", "shortest_bond_A", "mean_bond_A", "voronoi_volume_A3", "bader_charge_e"], "rows": [["Mo", 0.0, 1, 14, 2.73, 2.94, 16.2, 0.0], ["Mo", 1.36, 2, 13, 2.69, 2.89, 15.9, -0.02], ["Mo", "bulk", null, 14, 2.73, 2.91, 15.6, 0.0]]}, "r²SCAN_structure": {"about": "The relaxed bicrystal, in Cartesian Å. One boundary lies at z = 12.94, and the other at about 0.", "cell": [[4.456, 0.0, 0.0], [0.0, 2.729, 0.0], [0.0, 0.0, 25.87]], "atoms": ["Mo 2.23 0.47 0.00", "Mo 0.00 2.27 1.36", "Mo 2.23 1.37 2.61", "Mo 0.00 0.45 3.90", "Mo 2.23 2.27 5.18", "Mo 0.00 1.36 6.47", "Mo 2.23 0.46 7.76", "Mo 0.00 2.28 9.04", "Mo 2.23 1.36 10.32", "Mo 0.00 0.46 11.58", "Mo 2.23 2.26 12.94", "Mo 0.00 0.46 14.29", "Mo 2.23 1.36 15.55", "Mo 0.00 2.28 16.83", "Mo 2.23 0.46 18.11", "Mo 0.00 1.36 19.40", "Mo 2.23 2.27 20.69", "Mo 0.00 0.45 21.97", "Mo 2.23 1.37 23.26", "Mo 0.00 2.27 24.51"]}, "run_times": ["search for the boundary's low forms, on the learned potential NEP89 (in LAMMPS) and the learned potential PET-MAD, 2 runs: 465 to 475 s each on 16 vCPUs (AMD EPYC).", "r²SCAN relaxation of the bulk, in our DFT code (1 atoms): 12 s on 16 vCPUs (AMD EPYC).", "r²SCAN relaxation of one form of the boundary, with single points of it and of the perfect crystal, in our DFT code, 3 runs (20 atoms): 68 to 91 s each on 8 vCPUs (AMD EPYC).", "search for the boundary's lowest vacancy and self-interstitial, on the search's potentials (120 atoms): 75 s on 16 vCPUs (AMD EPYC).", "r²SCAN relaxation of the boundary's supercell, in our DFT code, 2 runs (120 atoms): 34 to 90 s each on 16 vCPUs (AMD EPYC).", "search for the weakest cut, on the learned potential PET-MAD (20 atoms): 29 s on 16 vCPUs (AMD EPYC).", "r²SCAN relaxation and single point of the cleaved cell, in our DFT code (20 atoms): 230 s on 8 vCPUs (AMD EPYC).", "r²SCAN single points of the bicrystal and the perfect crystal, in our DFT code (20 atoms): 123 s on 8 vCPUs (AMD EPYC).", "PBEsol relaxation of the bulk, in our DFT code (1 atoms): 13 s on 16 vCPUs (AMD EPYC).", "PBEsol single points of the bicrystal and the perfect crystal, in our DFT code (20 atoms): 65 s on 8 vCPUs (AMD EPYC).", "PBEsol single point of the cleaved cell, in our DFT code (20 atoms): 106 s on 8 vCPUs (AMD EPYC).", "RPBE relaxation of the bulk, in our DFT code (1 atoms): 13 s on 16 vCPUs (AMD EPYC).", "RPBE single points of the bicrystal and the perfect crystal, in our DFT code (20 atoms): 57 s on 8 vCPUs (AMD EPYC).", "RPBE single point of the cleaved cell, in our DFT code (20 atoms): 117 s on 8 vCPUs (AMD EPYC)."]}